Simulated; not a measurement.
{"formula": "V2AlC", "space_group": "P6_3/mmc", "property": "the elastic constants, and the bulk, shear and Young's moduli", "method": {"name": "small strains, starting from the crystal as relaxed in rev-vdW-DF2", "program": "VASP 6.6.1", "run_in": "rev-vdW-DF2", "as_run": ["VASP strained the relaxed crystal, in rev-vdW-DF2."], "in_general": "The cell is strained slightly along each independent direction, its atoms are relaxed, and the elastic constants are read from the stresses, in the ground state's own method and magnetic order. The moduli are Hill's means for a dense polycrystal at 0 K. They say how a perfect crystal gives at first, and nothing of when it yields or breaks. Our DFT code, VASP or ABINIT gives the forces and stresses, and our own scripts fit the constants to them. Outside our DFT code they also relax the atoms, and they correct VASP's stress for its cutoff."}, "notes": ["VASP strained the relaxed crystal, in rev-vdW-DF2."], "values": {"bulk_modulus_in_GPa": 177, "shear_modulus_in_GPa": 135, "Young's_modulus_in_GPa": 322}, "structure": {"cell": {"a": 2.895, "c": 13.073}, "sites": [["V", "4f", "1/3", "2/3", 0.5856], ["Al", "2c", "1/3", "2/3", 0.25], ["C", "2a", 0, 0, 0]], "relaxed_in": "rev-vdW-DF2", "starting_structure": "a calculated one from the Materials Project"}, "notes_on_the_results": {"notes": ["Elastic constants in GPa (atoms relaxed under strains of about 2%, x along a and y in the plane of a and b): C₁₁ = 343, C₁₂ = 75.4, C₁₃ = 108, C₃₃ = 328, C₄₄ = 152.", "A polycrystal, by Hill's mean: bulk modulus 177 GPa, shear modulus 135 GPa, Young's modulus 322 GPa, Poisson's ratio 0.20."]}, "run_times": {"this_calculation": ["The learned potential PET-OMat, finite-difference Hessian to precondition DFT's relaxation, 4 runs (8 atoms): 9 to 10 s each on 4 vCPUs (AMD EPYC), summing to 37 s.", "VASP, rev-vdW-DF2 relaxation in a fixed cell for the elastic constants, 4 runs (8 atoms, 3,174 k-points): from 6.4 min (2 steps) to 55 min (3 steps) on 16 vCPUs, summing to 92 min.", "Together these used 25 vCPU-hours."]}}